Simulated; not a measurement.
{"formula": "BaTeS3", "space_group": "Pnma", "property": "core-level shift in X-ray photoemission", "of": {"line": "S 2p", "reference": "2H-TaS₂, in space group 194"}, "method": {"name": "r²SCAN without spin–orbit coupling, with a core electron taken out of one atom in a supercell of 40 atoms, and the valence electrons relaxed (ΔSCF). Our own script subtracts the reference crystal's result", "program": "VASP 6.6.1, with our DFT code and pydefect 0.10.1 for a charged supercell's images", "known_error": "In our tests on 31 lines of mostly covalent crystals with a gap and no oxygen or halogen, it missed the measured shifts by 0.3 eV on average, usually too high, and by about 0.9 in diamond, AlN and ZnS, while in ionic oxides most shifts were about 1 eV too high."}, "notes": ["The hole leaves the supercell charged. The screening part includes a correction of +0.33 eV for its periodic images, with the electrons' permittivity of 5.8 to 6.2 that our DFT code gives in r²SCAN.", "Counted from the valence band's top, as the known error's measurements of such crystals are too, a shift tells as much of that top as of the atom's charge. Counted from the Fermi level, as most spectra are, the line would lie higher by up to that top's real distance from the conduction band. The top is r²SCAN's, whose error differs between kinds of state, so a small shift between two crystals with unlike tops may be the functional's.", "The sites of S are numbered as the structure lists them, and a value without a site is the mean over its atoms.", "A positive shift is a higher binding energy than the reference's. The initial-state part is from the level's depth in the ground state, and the screening part is positive where the hole is screened less well than in the reference. Satellites, vibrations and surfaces are left out.", "The level's depth is from the crystal's own cell, and the screening part from two runs of the supercell with the same settings, with the hole and without. There the hole's atom is a species of its own, and the others may have softer PAW files.", "The reference was calculated at its measured structure.", "The remaining notes are on the crystal's structure and ground state.", "The gap in r²SCAN+rVV10 is typically 20 to 30% too narrow, by our tests."], "structure": {"cell": {"a": 7.435, "b": 6.912, "c": 10.981}, "sites": [["Ba", "4c", 0.245, 0.25, 0.0869], ["Te", "4c", 0.4767, 0.25, 0.7552], ["S", "4c", 0.1309, 0.25, 0.5556], ["S", "8d", 0.1232, 0.514, 0.8416]], "relaxed_in": "r²SCAN+rVV10", "starting_structure": "a calculated one from the Materials Project"}, "values": {"binding_energy_from_the_valence_band_top_eV": 160.52, "binding_energy_shift_eV": -0.29, "initial_state_part_eV": -0.72, "screening_part_eV": 0.43, "binding_energy_from_the_valence_band_top_by_site_eV": {"S1": 160.5, "S2": 160.54}, "binding_energy_shift_by_site_eV": {"S1": -0.31, "S2": -0.27}, "initial_state_part_by_site_eV": {"S1": -0.73, "S2": -0.71}, "screening_part_by_site_eV": {"S1": 0.42, "S2": 0.44}, "counted_from": "the valence band's top", "reference_counted_from": "the Fermi level"}, "ground_state": {"method": "r²SCAN+rVV10", "program": "our DFT code", "energy_above_hull_meV_per_atom": 0, "magnetic_order": "none"}, "run_times": {"this_property": ["Our DFT code, r²SCAN DFPT permittivity and Born charges with their ground state (20 atoms, 36 k-points, further k-points of its own for the field's response): 54 s on 16 vCPUs (AMD EPYC).", "pydefect, image-charge correction: 2 s on 4 vCPUs (AMD EPYC).", "Its runs, timed or not, include those on its reference."]}}